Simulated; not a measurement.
{"formula": "Zn3GeTe2F6", "space_group": "C2", "property": "a calculation that gave no result", "of": {"calculation": "a switching path"}, "method": {"name": "a switching path, for the crystal as relaxed in r²SCAN", "program": "The DFT code for the ground state"}, "notes": ["The remaining notes are on the crystal's structure and ground state.", "The gap of a halide in r²SCAN is typically 25 to 35% too narrow, by our tests.", "With spin–orbit coupling a gap in r²SCAN is usually too narrow, so it needn't be nearer the real one than the gap without."], "structure": {"cell": {"a": 12.852, "b": 7.032, "c": 4.533, "beta": 94.61}, "sites": [["Zn", "2a", 0, 0, 0], ["Zn", "4c", 0.2107, 0.3165, 0.7408], ["Ge", "2b", 0, 0.6191, 0.5], ["Te", "4c", 0.1774, 0.1258, 0.2256], ["F", "4c", 0.0609, 0.8078, 0.7347], ["F", "4c", 0.0611, 0.4366, 0.7352], ["F", "4c", 0.1108, 0.6253, 0.2918]], "relaxed_in": "r²SCAN", "starting_structure": "a calculated one from the Alexandria database"}, "ground_state": {"method": "r²SCAN", "program": "dft", "energy_above_hull_meV_per_atom": 44, "magnetic_order": "none"}, "notes_on_the_results": {"notes": ["The polarisation would be the change from a reference, a non-polar structure halfway to the reversed crystal, and each near one that DFT was given couldn't be relaxed, or changed too far as it relaxed. The search went on to far references, which take a large shear, or a shift of over 1.2 Å for some atom or 0.56 Å as a root mean square. Their paths' values are printed only for comparison, since a real crystal may well not switch by so long a route. A far one, in space group C2/m, lies 103 meV per atom above the crystal. Its unrelaxed path's barrier is 107 meV per atom, and it carries 24.6 μC/cm². Of four far references that were found, DFT was given only the one that a learned potential, PET-OMat, chose after relaxing each itself. No value here is the potential's."]}, "run_times": {"this_calculation": ["r²SCAN relaxation, 4 runs (12 atoms): from 6 s (48 k-points, 2 steps) to 32 s (48 k-points, 25 steps) on 16 vCPUs (AMD EPYC), summing to 64 s.", "r²SCAN relaxation, 2 runs (12 atoms, 48 k-points): 14 s (2 steps) and 32 s (10 steps) on 4 vCPUs (Intel Xeon).", "The learned potential PET-OMat, screening of polarisation-switching paths (12 atoms, 4 paths): 18 s on 4 vCPUs (Intel Xeon).", "r²SCAN single point with band energies (12 atoms, 48 k-points, bands at 108 k-points): 6 s on 16 vCPUs (AMD EPYC).", "r²SCAN single point with band energies (12 atoms, 48 k-points, bands at 35 k-points): 16 s on 4 vCPUs (Intel Xeon).", "r²SCAN single point with Berry-phase polarisation, 10 runs (12 atoms, 200 k-points): 19 to 36 s each on 4 vCPUs, summing to 4.4 min.", "Together these used 42 vCPU-minutes."]}}